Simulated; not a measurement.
{"series": "Si adatoms on faces of Au", "what_changes": "the face", "about": "These values are gathered from the members' own records, and the series may have further members that aren't given here. A pair of members is compared in the methods that have both. The methods disagree on it if two put it in opposite orders, each by more than any stated margin, and it's otherwise too close to tell if one is within that margin. Signs are counted likewise. A percentage is null where the mean size is within the margin. Agreement between methods doesn't show that they're right.", "quantities": [{"quantity": "barrier for hopping, in the easiest direction, in eV", "methods_and_checks": ["Plane-wave PAW in the DFT code. Sites and paths were searched on a learned potential that was corrected to each member's first method, and were converged in every semilocal one, while any hybrid's values are single points. A barrier for hopping is the highest saddle on the lowest route that was found from the adatom's lowest site to a copy of it, less that site's energy. On flat faces, mostly of metals, r²SCAN+rVV10's barriers have a median error of 26% against 87 measurements, which misses our mark of 20%."], "members": [{"member": "Au(100)", "r²SCAN+rVV10": 1.063, "PBEsol": 1.142, "RPBE": 0.975}, {"member": "Au(111)", "note": "Its own record lists a doubt, and the adatom is only metastable on the surface.", "r²SCAN+rVV10": 0.206, "PBEsol": 0.193, "RPBE": 0.16}], "agreement": {"margin": 0.02, "all methods": {"on_each_member's_sign": {"agree": 2, "disagree": 0}, "on_each_pair's_order": {"agree": 1, "disagree": 0}}, "PBEsol against r²SCAN+rVV10": {"on_each_member's_sign": {"agree": 2, "disagree": 0}, "on_each_pair's_order": {"agree": 1, "disagree": 0}, "mean_difference": 0.033, "mean_absolute_difference_as_percent_of_the_mean_size": 7.2, "mean_absolute_difference_in_changes_between_members_as_percent_of_their_mean_size": 10.7}, "RPBE against r²SCAN+rVV10": {"on_each_member's_sign": {"agree": 2, "disagree": 0}, "on_each_pair's_order": {"agree": 1, "disagree": 0}, "mean_difference": -0.067, "mean_absolute_difference_as_percent_of_the_mean_size": 10.6, "mean_absolute_difference_in_changes_between_members_as_percent_of_their_mean_size": 4.9}}}, {"quantity": "adsorption energy, in eV", "methods_and_checks": ["Plane-wave PAW in the DFT code. Sites and paths were searched on a learned potential that was corrected to each member's first method, and were converged in every semilocal one, while any hybrid's values are single points. An adsorption energy is from the clean slab and the free atom, and is negative where the atom binds. Against 26 measured adsorption energies of metal atoms, nearly all on metals, r²SCAN+rVV10's median error is 26% (0.53 eV; always guessing the measured median gives 15%), and it binds too strongly in 21. That misses our mark of 10%."], "members": [{"member": "Au(100)", "r²SCAN+rVV10": -5.187, "PBEsol": -5.538, "RPBE": -4.496}, {"member": "Au(111)", "note": "Its own record lists a doubt, and the adatom is only metastable on the surface.", "r²SCAN+rVV10": -4.336, "PBEsol": -4.632, "RPBE": -3.75}], "agreement": {"margin": 0.02, "all methods": {"on_each_member's_sign": {"agree": 2, "disagree": 0}, "on_each_pair's_order": {"agree": 1, "disagree": 0}}, "PBEsol against r²SCAN+rVV10": {"on_each_member's_sign": {"agree": 2, "disagree": 0}, "on_each_pair's_order": {"agree": 1, "disagree": 0}, "mean_difference": -0.323, "mean_absolute_difference_as_percent_of_the_mean_size": 6.8, "mean_absolute_difference_in_changes_between_members_as_percent_of_their_mean_size": 6.5}, "RPBE against r²SCAN+rVV10": {"on_each_member's_sign": {"agree": 2, "disagree": 0}, "on_each_pair's_order": {"agree": 1, "disagree": 0}, "mean_difference": 0.639, "mean_absolute_difference_as_percent_of_the_mean_size": 13.4, "mean_absolute_difference_in_changes_between_members_as_percent_of_their_mean_size": 12.3}}}]}